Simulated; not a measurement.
{"subject": "a clean grain boundary", "material": "W (bcc)", "boundary": "Σ77 (645)[11-2] symmetric tilt boundary", "method": "Plane-wave PAW DFT in our DFT code, at 0 K, without vibrations or spin–orbit coupling. The cell is a periodic bicrystal of 140 atoms, with two equivalent boundaries about 13 Å apart. r²SCAN relaxed its atoms (to 0.01 eV/Å, from a shaken start in place of the program's test for saddles) and its third vector, with the other two held at r²SCAN's bulk lattice. The boundary's energy is the bicrystal's excess over the perfect crystal, on the same k-points in the plane. The work of separation is the energy to part one boundary into two faces in the same repeat, so it has no plastic work and no larger reconstruction. The faces are as the cut leaves them, and may keep part of the boundary. r²SCAN relaxed the faces on a coarser mesh, and their energy is on the bicrystal's. The values in PBEsol and RPBE are single points on r²SCAN's structures, scaled evenly to each method's own bulk volume. The bicrystal's mesh has 40 k-points, a Gaussian smearing of 0.15 eV is extrapolated to none, and the smooth cutoff's middle is 450 eV in r²SCAN, 450 eV in PBEsol and 450 eV in RPBE. The search for lower electronic states was on for these energies.", "search": "Potentials only proposed the structures. 1,393 trials, many with annealing, varied the grains' slide and the boundary's number of atoms, in one coincidence cell alone. Most ran on the learned potential NEP89, and the learned potential PET-MAD ranked the best. The first two searches, which were independent, ended on the same energy. r²SCAN relaxed 3 candidates, and this is the lowest that ended soundly, or the simplest within 0.003 J/m² plus 0.7% of it. The cut is the weakest that the potential found among 120 flat and wavy ones, with the two weakest compared in r²SCAN.", "lab_check": "This sort missed its lab check, of clean boundaries in metals. The median of three of our higher-energy boundaries stood for a polycrystal. The energies were measured hot, and ours are at 0 K. Works of separation are unchecked.", "our_tests": "These are of samples from all our crystals. Of 62 boundaries searched again, about three times as long and from other seeds, 4 fell by 3 to 5% in energy and no other by over 1%. In 30, grains 1.7 times as thick changed the energy by 1.3% on average (at most 6.5%), and the excess volume by 0.03 Å (10% of its mean). Relaxing 13 again, with no symmetry and the program's own tolerances and test for saddles, left 12 within 0.5%, while one grain of the other transformed. On six, VASP's r²SCAN was within 3% of our DFT code's in the work of separation, and in the energy within 4%, or 0.003 J/m² for a twin of 0.02.", "geometry": {"relation": "The upper grain is the lower one turned by 180° about the boundary's normal.", "disorientation_deg": 55.1, "lower_grain's_directions": {"x": "[11-2]", "y": "[-13 17 2]"}, "r²SCAN_lattice_constants_A": [3.169, 3.169, 3.169], "in_series": ["symmetric tilt about [11-2], at 161.4° (the tilt angle, which is 0° on (1-10))"]}, "boundary_energy_J_m2": {"r²SCAN": 2.717, "PBEsol": 2.594, "RPBE": 2.414}, "work_of_separation_J_m2": {"r²SCAN": 5.13, "PBEsol": 5.34, "RPBE": 4.45}, "agreement": "The methods agree on the sign of the boundary's energy, and span 11% of r²SCAN's value. The methods agree on the sign of the work of separation, and span 17% of r²SCAN's value.", "r²SCAN_plain_faces": {"about": "r²SCAN relaxed the perfect crystal's slab, 14 Å thick or more and in its smallest repeat, at the flat cut on this plane that the potential found weakest. Where the grains' planes differ, it's the mean of their two slabs. The work to those faces is the work of that cleaving less the boundary's energy.", "work_of_cleaving_the_perfect_crystal_J_m2": 7.88, "work_of_separation_to_those_faces_J_m2": 5.16}, "r²SCAN_form": {"about": "A bond joins atoms within 3.83 Å. An atom is disturbed if its nearest shells, of twelve or more atoms, lie, as a root mean square, over a tenth of the shortest bond from their places in either grain. A hole's radius is the distance from its middle to the nearest nucleus. Counts are for one boundary.", "excess_volume_A3_per_A2": 0.28, "repeat_in_coincidence_cells": 1, "repeat's_area_A2": 88.1, "the_boundary's_plane_is": "no mirror or glide plane", "disturbed_atoms_per_nm2": 30.6, "net_bonds_missing_per_nm2": 9.1, "bonds_cut_in_separation_per_nm2": 59.0, "shortest_distances_A": {"bicrystal": {"W–W": 2.43}, "bulk": {"W–W": 2.74}}, "roomiest_hole's_radius_A": {"bicrystal": 2.21, "bulk": 1.77}}, "r²SCAN_sites": {"about": "The 12 most disturbed of the boundary's unlike sites, and then the bulk's.", "columns": ["element", "height_over_the_boundary_A", "in_each_repeat", "bonds", "shortest_bond_A", "mean_bond_A", "voronoi_volume_A3", "bader_charge_e"], "rows": [["W", 0.39, 1, 12, 2.43, 2.87, 15.3, -0.24], ["W", 0.51, 1, 12, 2.61, 2.88, 16.5, -0.09], ["W", 0.48, 1, 12, 2.52, 2.84, 15.7, -0.11], ["W", 0.59, 1, 14, 2.66, 3.01, 17.6, 0.03], ["W", 0.54, 1, 14, 2.66, 2.96, 16.6, 0.06], ["W", 0.91, 1, 15, 2.66, 3.13, 18.7, 0.01], ["W", -0.74, 1, 13, 2.56, 2.93, 16.0, -0.08], ["W", 1.19, 1, 13, 2.68, 3.01, 18.1, -0.04], ["W", -0.72, 1, 13, 2.49, 2.9, 15.4, -0.09], ["W", -0.79, 1, 13, 2.7, 2.95, 17.2, 0.03], ["W", -1.96, 1, 12, 2.43, 2.83, 15.2, -0.16], ["W", 0.84, 1, 15, 2.66, 3.07, 17.9, 0.08], ["W", "bulk", null, 14, 2.74, 2.93, 15.9, 0.0]]}, "r²SCAN_other_forms": [{"repeat_in_coincidence_cells": 1, "boundary_energy_J_m2": 2.752, "excess_volume_A3_per_A2": 0.29}, {"repeat_in_coincidence_cells": 1, "boundary_energy_J_m2": 2.928, "excess_volume_A3_per_A2": 0.34}], "r²SCAN_structure": {"about": "The relaxed bicrystal, in Cartesian Å. One boundary lies at z = 12.92, and the other at about 0.", "cell": [[7.762, 0.0, 0.0], [1.294, 11.352, 0.0], [0.0, 0.0, 25.832]], "atoms": ["W 6.59 5.71 0.39", "W 1.40 10.25 0.48", "W 2.67 3.45 0.51", "W 5.24 8.01 0.54", "W 6.52 1.18 0.59", "W 1.47 5.80 0.84", "W 4.06 10.37 0.91", "W 5.28 3.51 1.19", "W 7.94 8.08 1.75", "W 1.45 1.29 1.80", "W 4.00 5.87 1.91", "W 6.57 10.44 1.98", "W 7.88 3.64 2.13", "W 2.80 8.26 2.36", "W 4.05 1.44 2.50", "W 6.60 6.03 2.87", "W 1.43 10.62 3.01", "W 2.71 3.82 3.12", "W 5.30 8.42 3.30", "W 6.59 1.62 3.42", "W 1.45 6.17 3.68", "W 4.04 10.75 3.83", "W 5.31 3.94 3.99", "W 7.90 8.55 4.28", "W 1.43 1.76 4.39", "W 4.03 6.33 4.58", "W 6.61 10.91 4.73", "W 7.90 4.11 4.90", "W 2.74 8.69 5.11", "W 4.03 1.90 5.25", "W 6.60 6.47 5.50", "W 1.43 11.05 5.65", "W 2.74 4.26 5.80", "W 5.32 8.84 6.03", "W 6.61 2.05 6.18", "W 1.44 6.63 6.38", "W 4.03 11.19 6.55", "W 5.32 4.41 6.73", "W 7.91 8.99 6.94", "W 1.44 2.19 7.06", "W 4.03 6.79 7.29", "W 6.61 11.35 7.47", "W 7.90 4.56 7.62", "W 2.73 9.14 7.84", "W 4.03 2.34 7.99", "W 6.62 6.93 8.19", "W 0.15 0.13 8.34", "W 2.74 4.70 8.45", "W 5.31 9.30 8.77", "W 6.60 2.50 8.90", "W 1.43 7.08 9.11", "W 2.74 0.27 9.29", "W 5.34 4.86 9.43", "W 7.89 9.44 9.61", "W 1.43 2.65 9.69", "W 4.03 7.28 10.00", "W 5.29 0.44 10.24", "W 7.86 5.03 10.38", "W 2.75 9.57 10.60", "W 4.06 2.75 10.73", "W 6.60 7.37 10.88", "W 0.15 0.59 10.94", "W 2.76 5.13 10.95", "W 5.22 9.76 11.63", "W 6.53 3.05 11.73", "W 1.39 7.63 11.93", "W 2.70 0.75 12.04", "W 5.23 5.38 12.12", "W 7.87 9.92 12.17", "W 1.42 3.11 12.19", "W 2.47 5.65 13.31", "W 7.66 1.11 13.39", "W 6.38 7.90 13.42", "W 3.82 3.34 13.46", "W 2.53 10.17 13.50", "W 7.59 5.55 13.75", "W 5.00 0.98 13.82", "W 3.78 7.84 14.11", "W 1.11 3.28 14.66", "W 7.61 10.06 14.71", "W 5.06 5.48 14.83", "W 2.49 0.91 14.90", "W 1.17 7.71 15.05", "W 6.26 3.09 15.28", "W 5.00 9.91 15.41", "W 2.46 5.32 15.79", "W 7.62 0.73 15.93", "W 6.34 7.53 16.03", "W 3.75 2.93 16.21", "W 2.46 9.73 16.34", "W 7.60 5.18 16.59", "W 5.01 0.60 16.75", "W 3.74 7.41 16.91", "W 1.15 2.80 17.20", "W 7.62 9.59 17.31", "W 5.03 5.02 17.49", "W 2.45 0.44 17.65", "W 1.15 7.24 17.82", "W 6.31 2.66 18.03", "W 5.02 9.46 18.17", "W 2.45 4.88 18.42", "W 7.62 0.30 18.57", "W 6.32 7.09 18.72", "W 3.74 2.51 18.94", "W 2.45 9.30 19.09", "W 7.62 4.72 19.30", "W 5.02 0.16 19.47", "W 3.74 6.95 19.64", "W 1.15 2.36 19.85", "W 7.61 9.16 19.98", "W 5.03 4.56 20.21", "W 2.45 0.00 20.38", "W 1.16 6.79 20.54", "W 6.33 2.21 20.75", "W 5.03 9.02 20.91", "W 2.44 4.42 21.11", "W 8.91 11.22 21.25", "W 6.32 6.65 21.36", "W 3.74 2.06 21.68", "W 2.46 8.85 21.82", "W 7.62 4.27 22.03", "W 6.31 11.08 22.21", "W 3.72 6.49 22.35", "W 1.17 1.91 22.53", "W 7.62 8.71 22.61", "W 5.03 4.08 22.91", "W 3.77 10.91 23.15", "W 1.19 6.32 23.29", "W 6.31 1.78 23.52", "W 4.99 8.60 23.65", "W 2.46 3.99 23.80", "W 8.91 10.76 23.85", "W 6.29 6.23 23.87", "W 3.84 1.60 24.55", "W 2.53 8.31 24.64", "W 7.66 3.72 24.84", "W 6.36 10.61 24.95", "W 3.82 5.98 25.04", "W 1.19 1.43 25.09", "W 7.64 8.24 25.11"]}, "run_times": ["search for the boundary's low forms, on the learned potential NEP89 (in LAMMPS) and the learned potential PET-MAD, 2 runs: 494 to 530 s each on 16 vCPUs (AMD EPYC).", "r²SCAN relaxation of the bulk, in our DFT code (1 atoms): 18 s on 16 vCPUs (AMD EPYC).", "r²SCAN relaxation of one form of the boundary, with single points of it and of the perfect crystal, in our DFT code, 3 runs (138 to 140 atoms): 901 to 1,338 s each on 32 vCPUs (AMD EPYC 9755, Intel Xeon).", "r²SCAN single points of the bicrystal and the perfect crystal, in our DFT code, 3 runs (138 to 140 atoms): 1,844 to 3,446 s each on 32 vCPUs (AMD EPYC 9755, Intel Xeon).", "search for the weakest cut, on the learned potential PET-MAD (140 atoms): 130 s on 16 vCPUs (AMD EPYC).", "r²SCAN relaxation and single point of the cleaved cell, in our DFT code, 2 runs (140 atoms): 4,486 to 6,727 s each on 32 vCPUs (Intel Xeon).", "PBEsol relaxation of the bulk, in our DFT code (1 atoms): 13 s on 16 vCPUs (AMD EPYC).", "PBEsol single points of the bicrystal and the perfect crystal, in our DFT code (140 atoms): 3,969 s on 32 vCPUs (Intel Xeon).", "PBEsol single point of the cleaved cell, in our DFT code, in which at least one calculation stopped for want of memory: 1,169 s on 32 vCPUs (Intel Xeon).", "PBEsol single point of the cleaved cell, in our DFT code (140 atoms): 53 s on one H100.", "RPBE relaxation of the bulk, in our DFT code (1 atoms): 14 s on 16 vCPUs (AMD EPYC).", "RPBE single points of the bicrystal and the perfect crystal, in our DFT code (140 atoms): 1,559 s on 32 vCPUs (Intel Xeon).", "RPBE single point of the cleaved cell, in our DFT code (140 atoms): 917 s on 32 vCPUs (Intel Xeon).", "search for the perfect crystal's weakest flat cut, on the learned potential PET-MAD (78 atoms): 39 s on 8 vCPUs (AMD EPYC).", "r²SCAN relaxation and single point of the cleaved cell, in our DFT code (78 atoms): 2,952 s on 16 vCPUs (Intel Xeon)."]}